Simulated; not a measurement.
{"formula": "Mn2GaAl", "space_group": "Pmmm", "property": "orbital make-up of the electronic states", "method": {"name": "r²SCAN, with Löwdin's projections of the states", "program": "our DFT code", "known_error": "In our tests on 61 crystals, our DFT code and VASP agreed within 0.05 eV on a centre and 1 point on a share nine times in ten, but another choice of orbitals often changes a share by 10 to 60% of itself, and typically moves a centre by 0.1 eV, or by 0.3 for an early metal's d and 0.7 for a metal's p."}, "notes": ["Our DFT code projects the states on free atoms' orbitals, made orthogonal by Löwdin's method, and our own script averages over energy, so counts and shares are approximate.", "A shell's centre is the mean energy of the middle 80% of its filled states, over all its element's atoms, and its marks are the means around their 10% and 90% points. Its count includes its share of the bonds, so a formally empty shell has one too.", "Energies are from the Fermi level, and states are counted down to −12 eV, or −17 for Ga 4s, Ga 4p and Al 3p. A shell may have gaps between its marks, so its centre is a mean and needn't be a level. Weight in a distant band can pull a mark far out, and the centre too.", "Densities of states are of both spins, and are converged to about 5%, except beside narrow peaks and in dips. Those at the Fermi level are averaged over about 0.1 eV, so beside a steep edge they take in its tail.", "The rest of the states lies in shells that aren't named, such as most elements' outer s, or in no orbital, as between the atoms. Most metals' empty p shells aren't projected on, so their neighbours' counts and shares take in part of that weight.", "The remaining notes are on the crystal's structure and ground state.", "r²SCAN can give a metal moments that are too large, or that the real one lacks, and can choose the wrong order.", "r²SCAN's large moments on Mn made several metals' volumes over 5% too large in our tests."], "values": {"filled_shells": {"Mn 3d": {"electrons_per_atom": 5.8, "centre_eV": -2.47, "lower_mark_eV": -4.3, "upper_mark_eV": -0.7}, "Ga 4s": {"electrons_per_atom": 1.1, "centre_eV": -7.24, "lower_mark_eV": -10.1, "upper_mark_eV": -3.0}, "Ga 4p": {"electrons_per_atom": 2.6, "centre_eV": -3.78, "lower_mark_eV": -8.0, "upper_mark_eV": -0.8}, "Al 3p": {"electrons_per_atom": 2.5, "centre_eV": -3.74, "lower_mark_eV": -7.9, "upper_mark_eV": -0.8}}, "states_at_the_fermi_level_per_eV_per_atom": 0.33, "mean_states_per_eV_per_atom_in_ranges_from_the_fermi_level": {"−1.5 to 0 eV": 0.63, "−0.3 to 0 eV": 0.33, "0 to 0.3 eV": 0.39, "0 to 1.5 eV": 0.4}, "shares_at_the_fermi_level_percent": {"Mn 3d": 61, "Ga 4p": 16, "Al 3p": 15, "the rest": 8}, "states_at_the_fermi_level_per_eV_per_atom_of_its_element": {"Mn 3d": 0.4, "Ga 4s": 0.006, "Ga 4p": 0.21, "Al 3p": 0.19}}, "structure": {"cell": {"a": 2.784, "b": 3.63, "c": 5.54}, "sites": [["Mn", "2q", 0, 0, 0.2501], ["Ga", "1f", 0.5, 0.5, 0], ["Al", "1h", 0.5, 0.5, 0.5]], "relaxed_in": "r²SCAN", "starting_structure": "a calculated one from the Alexandria database"}, "ground_state": {"method": "r²SCAN", "program": "our DFT code", "energy_above_hull_meV_per_atom": 0, "magnetic_order": "antiferromagnetic"}, "notes_on_the_results": {"notes": ["Within 1.5 eV of the Fermi level the density of states, per eV and atom and averaged over about 0.1 eV, is highest (1.04) at −0.60 eV. It stays above half of that from −1.28 to −0.33 eV. Within 1.5 eV of the Fermi level it is lowest (0.30) at +1.10 eV.", "The remaining notes are on the crystal's structure and ground state.", "The crystal's relaxation began in space group P4/mmm with 4 atoms in the primitive cell, and didn't keep that symmetry."]}, "run_times": {"this_property": ["Our DFT code, r²SCAN single point with density of states (8 atoms, 455 k-points, 2,484-point k-mesh for the density of states, spin-polarised): 42 s on 16 vCPUs (Intel Xeon)."]}}